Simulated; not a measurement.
{"formula": "Sr2FeO3Br", "space_group": "P4/nmm", "property": "core-level shift in X-ray photoemission", "of": {"line": "Br 3d", "reference": "BiOBr, in space group 129"}, "method": {"name": "r²SCAN without a U or spin–orbit coupling, with a core electron taken out of one atom in a supercell of 112 atoms, and the valence electrons relaxed (ΔSCF). Our own script subtracts the reference crystal's result", "program": "VASP 6.6.1, with our DFT code and pydefect 0.10.1 for a charged supercell's images", "known_error": "Our only tests on halogens were five lines of Cl, Br and I in semiconductors without moments, whose shifts lay from 0.3 eV below rough measured ones to 1.7 above them."}, "notes": ["The spins were started in the crystal's antiferromagnetic order, but without its U. The reference, BiOBr, is calculated with no moments allowed, so any shift includes what the moments themselves do.", "The hole leaves the supercell charged. The screening part includes a correction of +0.33 eV for its periodic images, with the electrons' permittivity of 4.3 to 5.0 that our DFT code gives in PBEsol+U.", "Counted from the valence band's top, as the known error's measurements of such crystals are too, a shift tells as much of that top as of the atom's charge. Counted from the Fermi level, as most spectra are, the line would lie higher by up to that top's real distance from the conduction band. The top is r²SCAN's, whose error differs between kinds of state, so a small shift between two crystals with unlike tops may be the functional's.", "The reference is counted from its valence band's top, so the shift is higher than it would be from its Fermi level, by up to its gap. The reference's hole is corrected for its periodic images, and that is subtracted with it.", "A positive shift is a higher binding energy than the reference's. The initial-state part is from the level's depth in the ground state, and the screening part is positive where the hole is screened less well than in the reference. Satellites, vibrations and surfaces are left out.", "The level's depth is from the crystal's own cell, and the screening part from two runs of the supercell with the same settings, with the hole and without. There the hole's atom is a species of its own, and the others may have softer PAW files.", "The reference was calculated at its measured structure.", "The remaining notes are on the crystal's structure and ground state.", "In our tests on oxides, the gap in r²SCAN with a U missed measured ones by 0.5 eV on average, and was about as often too wide as too narrow.", "r²SCAN+U+rVV10 can choose the wrong magnetic order, or give one to a crystal that really has none."], "values": {"binding_energy_from_the_valence_band_top_eV": 67.8, "binding_energy_shift_eV": 1.5, "initial_state_part_eV": 0.92, "screening_part_eV": 0.59, "counted_from": "the valence band's top", "reference_counted_from": "the valence band's top"}, "structure": {"origin_choice": 2, "cell": {"a": 3.929, "c": 15.15}, "sites": [["Sr", "2c", 0.25, 0.25, 0.0905], ["Sr", "2c", 0.25, 0.25, 0.3234], ["Fe", "2c", 0.25, 0.25, 0.8048], ["O", "2c", 0.25, 0.25, 0.9299], ["O", "4f", 0.75, 0.25, 0.2168], ["Br", "2c", 0.25, 0.25, 0.5848]], "relaxed_in": "r²SCAN+U+rVV10 (U = 2.5 eV on Fe)", "starting_structure": "a measured one from the Crystallography Open Database"}, "ground_state": {"method": "r²SCAN+U+rVV10", "program": "our DFT code", "energy_above_hull_meV_per_atom": 0, "magnetic_order": "antiferromagnetic"}, "notes_on_the_results": {"notes": ["The binding energy is that of Br 3d5/2, on a scale that puts BiOBr at 66.3 eV, which we worked out from the spectra of Bhachu et al., 2016. That value is good only to about half an eV."]}, "run_times": {"this_property": ["Our DFT code, PBEsol+U DFPT permittivity and Born charges with their ground state (28 atoms, 36 k-points, further k-points of its own for the field's response, spin-polarised): 82 s on 16 vCPUs (AMD EPYC).", "pydefect, image-charge correction, 2 runs: 1 to 2 s each on 4 vCPUs.", "Our DFT code, r²SCAN DFPT permittivity and Born charges with their ground state (6 atoms, 144 k-points, further k-points of its own for the field's response): 27 s on 4 vCPUs (Intel Xeon Platinum 8259CL).", "Its runs, timed or not, include those on its reference."]}}